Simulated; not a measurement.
{"formula": "Ta2O3(TeO3)2", "space_group": "P2_1/c", "property": "point defect", "of": {"defect": "interstitial H"}, "method": {"name": "HSE06 supercell at one k-point, with the atoms held where r²SCAN left them after a search in PBEsol, and corrected for its size", "program": "VASP 6.6.1, with our DFT code for the band gap and the permittivities, and pydefect 0.10.1 for the correction", "known_error": "Hydrogen's levels were 0.09 eV from measured ones on average in eight semiconductors, though in wide gaps it came out deep where a shallow state is also seen."}, "notes": ["Charges from +1 to −1 were calculated, in a supercell of 104 atoms whose images lie 10.4 Å apart. There, at one mean-value k-point, away from Γ, VASP relaxed ten defect structures with PBEsol, and then, with r²SCAN, the best at each charge that the defect held. A relaxation stops, often at its first step in the second functional, once it is predicted to gain under 4 meV more in the first or 8 meV in the second, and that gain is counted. One that runs out of steps may have up to 50 meV left. The size correction (after Kumagai and Oba) uses a static permittivity of 20 to 27 by axis.", "Only its likeliest places were calculated, so a lower one may have been missed. Only the nearest neighbours are listed, so longer bonds may be left out.", "In such a compound of Ta, HSE06's gap may be too wide as well as too narrow, and the levels' depths err with it.", "The remaining notes are on the crystal's structure and ground state.", "In a wide-gap oxide of Ti, V, Nb, Ta, Mo or W, the gap in r²SCAN is typically 0 to 15% below the measured edge of absorption, by our tests."], "caution": "Some of these results are doubtful; see the notes after them.", "structure": {"cell": {"a": 7.155, "b": 7.557, "c": 14.731, "beta": 102.78}, "sites": [["Ta", "4e", 0.0538, 0.2011, 0.9329], ["Ta", "4e", 0.3671, 0.0042, 0.5986], ["Te", "4e", 0.1292, 0.6367, 0.8162], ["Te", "4e", 0.461, 0.064, 0.8338], ["O", "2a", 0, 0, 0], ["O", "2d", 0.5, 0, 0.5], ["O", "4e", 0.0946, 0.5923, 0.6886], ["O", "4e", 0.1142, 0.0977, 0.3531], ["O", "4e", 0.1751, 0.6705, 0.0526], ["O", "4e", 0.2076, 0.196, 0.5439], ["O", "4e", 0.2771, 0.0487, 0.7202], ["O", "4e", 0.2845, 0.065, 0.9104], ["O", "4e", 0.3986, 0.657, 0.8327], ["O", "4e", 0.4803, 0.1914, 0.3284]], "relaxed_in": "r²SCAN", "starting_structure": "a measured one from the Crystallography Open Database"}, "values": {"host_band_gap_eV": 4.67, "stable_charges": null, "transition_levels": [{"charges": "+1/-1", "above_valence_band_eV": null, "below_conduction_band_eV": null}]}, "ground_state": {"method": "r²SCAN", "program": "our DFT code", "energy_above_hull_meV_per_atom": 0, "magnetic_order": "none"}, "notes_on_the_results": {"notes": ["VASP then ran HSE06 on four of the defect's structures and on the perfect cell, with the atoms held. Those are the states that were stable in r²SCAN or might become so, and the hybrid hasn't tested any other charge. The valence-band top is the perfect cell's highest level, moved by r²SCAN's step from its k-point to the true top, and the gap of 4.7 eV is HSE06's by our DFT code. These values leave out spin–orbit coupling, which narrows the ground state's gap by 0.10 eV.", "As the Fermi level rises through the gap, the defect's charge seems to go from +1 to −1. (+1/−1) isn't settled: at a charge of 0, the study in r²SCAN, with self-interaction taken out, traps its electron, and the hybrid binds it less than that study does, and by under 0.6 eV if at all, on a structure from that study. Whatever that state's energy, the charges +1 and −1 cross 3.70 eV above the valence-band top and 0.97 eV below the conduction-band bottom, so the donor level is at least that deep. The charge of −1 may not be stable at all, since the state at a charge of 0 may lie lower.", "Counting from the valence-band top, the study from r²SCAN's energies, in the same gap, has (+1/−1) at 3.59 eV.", "At a charge of +1, it has 1 O at 0.97 Å. At a charge of −1, it has 1 Te at 1.68 Å.", "These further numbers aren't settled. A state at a charge of 0 isn't counted, since a carrier is bound less than in r²SCAN with its self-interaction taken out. If it is counted, then by HSE06's own states, at +1, 0 and −1, the metastable (+1/0) lies 0.54 eV below the conduction-band bottom."]}, "run_times": {"this_property": ["Our DFT code, r²SCAN single point (52 atoms, 18 k-points): 15 s on 16 vCPUs (Intel Xeon).", "Our DFT code, HSE06 single point with band energies (52 atoms, 8 k-points, bands at 2 k-points): 2.1 min on 32 vCPUs (AMD EPYC).", "Our DFT code, r²SCAN single point with band energies (52 atoms, 24 k-points, bands at 4 k-points): 11 s on 16 vCPUs (AMD EPYC).", "Our DFT code, r²SCAN DFPT Γ-point phonons, permittivity and Born charges with their ground state (52 atoms, 18 k-points, further k-points of its own for the field's response): 2.8 min on 16 vCPUs (AMD EPYC).", "pydefect, finite-size charge corrections, 17 runs: 1 to 6 s each on 4 vCPUs (AMD EPYC), summing to 43 s.", "Its runs, timed or not, include those on the perfect crystal, and the semilocal search for the defect's structures."]}}